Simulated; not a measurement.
{"series": "P in place of Si at the dislocations of 3C-SiC", "what_changes": "the dislocation", "about": "These values are gathered from the members' own records, and the series may have further members that aren't given here. A pair of members is compared in the methods that have both. The methods disagree on it if two put it in opposite orders, each by more than any stated margin, and it's otherwise too close to tell if one is within that margin. Signs are counted likewise. A percentage is null where the mean size is within the margin. Agreement between methods doesn't show that they're right.", "quantities": [{"quantity": "the binding energy at the best place found, with the Fermi level at mid-gap unless a note says otherwise, in eV (positive for attraction)", "methods_and_checks": ["Plane-wave PAW DFT, on periodic arrays of dislocations 1 to 4 nm apart. r²SCAN relaxed the structures, and the other methods are single points. This kind of calculation missed its small check against measurements. In Si, r²SCAN binds neutral O 44% and neutral B 90% more strongly than measured, and neutral Au 53% more weakly, though measurements average over sites. A weaker check of sites, mostly against images of nitride alloys, passed with 9 of 10: in eight cases in GaN, AlN and diamond (four from one experiment) r²SCAN puts the solute on the observed side of the core, as its size alone would, and in GaN it picks the dislocation that gathers more Al, but not the one that gathers more Mg. Binding energies in other hosts, and the charge levels, are unchecked."], "members": [{"member": "90° Shockley partial (C core; double period)", "note": "Its charge is +1 at the core and +1 in the perfect crystal.", "r²SCAN": 0.29, "HSE06": 0.3, "dielectric-dependent r²SCAN hybrid": 0.3}, {"member": "90° Shockley partial (Si core; double period)", "note": "Its charge is +1 at the core and +1 in the perfect crystal.", "r²SCAN": 0.72, "HSE06": 0.68, "dielectric-dependent r²SCAN hybrid": 0.73}, {"member": "30° Shockley partial (C core)", "note": "Its charge is +1 at the core and +1 in the perfect crystal.", "r²SCAN": 0.26, "HSE06": 0.27, "dielectric-dependent r²SCAN hybrid": 0.27}, {"member": "30° Shockley partial (Si core)", "note": "Its charge is +1 at the core and +1 in the perfect crystal.", "r²SCAN": 0.75, "HSE06": 0.72, "dielectric-dependent r²SCAN hybrid": 0.77}, {"member": "Lomer edge dislocation (C core)", "note": "Its charge is +1 at the core and +1 in the perfect crystal. Its record lists doubts.", "r²SCAN": 0.65, "HSE06": 0.69, "dielectric-dependent r²SCAN hybrid": 0.67}, {"member": "Lomer edge dislocation (Si core)", "note": "Its charge is +1 at the core and +1 in the perfect crystal. Its record lists doubts.", "r²SCAN": 0.84, "HSE06": 0.8, "dielectric-dependent r²SCAN hybrid": 0.85}, {"member": "perfect screw dislocation (glide set)", "note": "Its charge is +1 at the core and +1 in the perfect crystal.", "r²SCAN": 0.54, "HSE06": 0.49, "dielectric-dependent r²SCAN hybrid": 0.55}], "agreement": {"margin": 0.03, "all methods": {"on_each_member's_sign": {"agree": 7, "disagree": 0}, "on_each_pair's_order": {"agree": 17, "disagree": 0, "too_close_to_tell": 4}}, "HSE06 against r²SCAN": {"on_each_member's_sign": {"agree": 7, "disagree": 0}, "on_each_pair's_order": {"agree": 17, "disagree": 0, "too_close_to_tell": 4}, "mean_difference": -0.0143, "mean_absolute_difference_as_percent_of_the_mean_size": 5.4, "mean_absolute_difference_in_changes_between_members_as_percent_of_their_mean_size": 14.8}, "dielectric-dependent r²SCAN hybrid against r²SCAN": {"on_each_member's_sign": {"agree": 7, "disagree": 0}, "on_each_pair's_order": {"agree": 19, "disagree": 0, "too_close_to_tell": 2}, "mean_difference": 0.0129, "mean_absolute_difference_as_percent_of_the_mean_size": 2.2, "mean_absolute_difference_in_changes_between_members_as_percent_of_their_mean_size": 1.8}}}]}